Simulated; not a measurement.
{"material": "amorphous Ti₀.₅Y₀.₅O₁.₀₇N₀.₄₆ on Ge", "family": "amorphous insulators on silicon, germanium and other cubic channels", "design": {"channel": "Ge", "host": "Y", "guest": "Ti", "share": 0.5, "nitrogen": 0.3}, "what": "one cell of amorphous Ti₀.₅Y₀.₅O₁.₀₇N₀.₄₆", "formula": "Ti21Y21N19O45", "method": "Quenched from the melt with the learned potential PET-MAD, which also gave the vibrations, and relaxed with its cell in r²SCAN (our DFT code). The gap with vibrations is from one snapshot, so its difference from the gap at rest is noisy. A gap is at Γ. It passes over one filled level for every 20 anions, and up to as many empty ones that are spread over fewer than ten atoms. The optical permittivity is from r²SCAN in VASP.", "check_against_measurements": {"summary": "This method failed its check, against internal photoemission from one group on 12 channels and photoemission from seven groups on silicon. Between channels, a change in the insulator's conduction edge over the channel's valence edge was 0.68 eV off (root mean square), where 0.5 was allowed and predicting no change gives 0.70. A change of insulator was 0.69 eV off for electrons, against 0.64, and 0.87 for holes, against 0.92. Without silica, both were about twice as far off as predicting no change. Against internal photoemission, the conduction edges of insulators other than silica lay 0.5 eV too low on silicon, on average, and 0.5 eV too high on germanium. Barriers for holes were 0.7 eV too high on average, and Al₂O₃'s and HfO₂'s on silicon 0.9 to 2.3 eV too high. Nine of the alloy channels weren't compared, SiGe among them. The channel's gap, which the barrier for electrons subtracts, is unchecked, as are the density, the permittivity and the bonds.", "properties": {}}, "caveats": ["By our own rule, a cell is partly crystallised if its cations' strongest Bragg peak is over half a perfect crystal's. Glassy ones have 0.15 to 0.4 of it, and some lie between.", "The hybrid's gaps of these glasses can miss those of real films by about 2 eV either way. Silica's is 9.9 eV against a measured 8.9 (Afanas'ev and Stesmans, 2000)."], "quench_ps": 13.8, "partly_crystallised": false, "density_g_cm3": 4.33, "optical_permittivity_zz": 4.99, "gap_ev": {"r2scan": 3.016, "hse06": 3.964, "dielectric_dependent_pbe0": 4.3, "dielectric_dependent_pbe0_with_vibrations": 4.209}, "cations": {"Ti": {"anions_around": 4.524, "median_bond_angstrom": 1.881}, "Y": {"anions_around": 6.476, "median_bond_angstrom": 2.332}}, "largest_force_left_ev_angstrom": 0.051, "structure_from_learned_potential": {"lattice_angstrom": [[11.376, 0.0, 0.0], [0.0, 11.376, 0.0], [0.0, 0.0, 11.376]], "sites_fractional": [["Y", 0.7601, 0.3751, 0.4943], ["Y", 0.859, 0.7864, 0.1597], ["Ti", 0.9022, 0.3274, 0.9647], ["Y", 0.603, 0.4581, 0.9388], ["N", 0.2574, 0.9767, 0.4844], ["Y", 0.1407, 0.8017, 0.8608], ["Y", 0.1706, 0.2431, 0.1476], ["Ti", 0.484, 0.3386, 0.6564], ["N", 0.7235, 0.7945, 0.6333], ["O", 0.1041, 0.1903, 0.7279], ["O", 0.5511, 0.3344, 0.5107], ["Y", 0.9186, 0.8408, 0.6691], ["N", 0.0397, 0.1114, 0.2604], ["Y", 0.9966, 0.4927, 0.2351], ["N", 0.9479, 0.9553, 0.0973], ["O", 0.7862, 0.4292, 0.0149], ["O", 0.7647, 0.86, 0.952], ["O", 0.9333, 0.336, 0.5864], ["O", 0.1839, 0.6305, 0.9247], ["Ti", 0.6652, 0.6575, 0.6786], ["O", 0.964, 0.7408, 0.8164], ["Ti", 0.118, 0.4875, 0.9707], ["N", 0.5113, 0.2094, 0.236], ["N", 0.6448, 0.7026, 0.1049], ["O", 0.4496, 0.0968, 0.9647], ["Y", 0.3089, 0.5687, 0.787], ["Ti", 0.2533, 0.8326, 0.5576], ["Y", 0.6695, 0.0002, 0.6218], ["O", 0.6876, 0.6308, 0.8492], ["Ti", 0.5446, 0.7703, 0.2162], ["Ti", 0.6578, 0.5449, 0.2474], ["N", 0.8498, 0.1902, 0.0562], ["N", 0.9837, 0.462, 0.8755], ["N", 0.0885, 0.8056, 0.5537], ["N", 0.2904, 0.7821, 0.7255], ["O", 0.4339, 0.5368, 0.931], ["Ti", 0.4665, 0.3143, 0.3637], ["O", 0.0336, 0.3696, 0.0759], ["O", 0.289, 0.0199, 0.8265], ["Y", 0.7834, 0.7223, 0.4341], ["Ti", 0.4444, 0.8195, 0.7506], ["O", 0.4893, 0.9209, 0.2011], ["N", 0.0165, 0.1228, 0.5097], ["O", 0.5831, 0.2774, 0.0129], ["Ti", 0.9179, 0.1728, 0.6364], ["Ti", 0.0657, 0.6378, 0.5393], ["O", 0.8103, 0.5815, 0.2835], ["Ti", 0.4512, 0.2149, 0.0819], ["O", 0.5715, 0.0129, 0.4406], ["N", 0.7479, 0.2012, 0.6049], ["Ti", 0.0038, 0.2308, 0.3772], ["O", 0.1957, 0.348, 0.5541], ["O", 0.7575, 0.1036, 0.2619], ["O", 0.8054, 0.9498, 0.4685], ["O", 0.3577, 0.2119, 0.4237], ["Y", 0.6987, 0.2768, 0.1725], ["Y", 0.3786, 0.9355, 0.0385], ["O", 0.3955, 0.7008, 0.1879], ["O", 0.9315, 0.7939, 0.3351], ["O", 0.1432, 0.5661, 0.6595], ["N", 0.495, 0.8293, 0.907], ["Y", 0.0429, 0.9449, 0.4072], ["Y", 0.2346, 0.1572, 0.5727], ["Y", 0.8771, 0.6114, 0.921], ["O", 0.6503, 0.4044, 0.3272], ["Y", 0.8692, 0.0326, 0.9128], ["Ti", 0.7128, 0.2333, 0.7608], ["N", 0.1199, 0.3328, 0.3183], ["O", 0.4024, 0.4719, 0.6426], ["O", 0.6977, 0.8408, 0.2848], ["O", 0.4803, 0.963, 0.6837], ["O", 0.8746, 0.3237, 0.3324], ["Ti", 0.1447, 0.0899, 0.849], ["O", 0.1528, 0.8715, 0.2609], ["Ti", 0.2119, 0.4243, 0.4146], ["Ti", 0.7005, 0.9856, 0.3556], ["O", 0.9546, 0.635, 0.0896], ["Ti", 0.8994, 0.0893, 0.1729], ["N", 0.3741, 0.4547, 0.3521], ["Ti", 0.1329, 0.9791, 0.1412], ["O", 0.8506, 0.0168, 0.7075], ["N", 0.2771, 0.0682, 0.1624], ["O", 0.6735, 0.5598, 0.5485], ["Y", 0.39, 0.0409, 0.333], ["O", 0.1827, 0.541, 0.148], ["O", 0.1956, 0.8823, 0.0248], ["Y", 0.4627, 0.5834, 0.4881], ["O", 0.6125, 0.3696, 0.7584], ["O", 0.9086, 0.6401, 0.5615], ["O", 0.3353, 0.3247, 0.0832], ["N", 0.1144, 0.5651, 0.3949], ["Y", 0.0756, 0.39, 0.7115], ["O", 0.6242, 0.1018, 0.7952], ["N", 0.3983, 0.2084, 0.7043], ["Ti", 0.6383, 0.7656, 0.9508], ["O", 0.0413, 0.9709, 0.8244], ["O", 0.1034, 0.1338, 0.9936], ["Ti", 0.4481, 0.0872, 0.796], ["O", 0.2104, 0.4118, 0.8653], ["O", 0.5041, 0.6844, 0.6724], ["N", 0.8662, 0.2343, 0.8193], ["Y", 0.3742, 0.5159, 0.1135], ["O", 0.5703, 0.476, 0.1317], ["O", 0.5807, 0.6543, 0.3424], ["Y", 0.2226, 0.6945, 0.281], ["O", 0.3269, 0.7214, 0.456]]}, "structure_after_r2scan": {"lattice_angstrom": [[11.149, 0.168, -0.02], [0.168, 11.51, 0.19], [-0.02, 0.19, 11.536]], "sites_fractional": [["Y", 0.7522, 0.3631, 0.4922], ["Y", 0.8483, 0.7987, 0.1542], ["Ti", 0.9124, 0.3178, 0.9569], ["Y", 0.6053, 0.4619, 0.9338], ["N", 0.2691, 0.974, 0.4913], ["Y", 0.1413, 0.803, 0.883], ["Y", 0.1572, 0.2447, 0.1486], ["Ti", 0.4789, 0.3375, 0.6589], ["N", 0.71, 0.7961, 0.6353], ["O", 0.0994, 0.1847, 0.7139], ["O", 0.5407, 0.3371, 0.5121], ["Y", 0.9136, 0.8306, 0.665], ["N", 0.0369, 0.1106, 0.2648], ["Y", 0.0108, 0.5177, 0.219], ["N", 0.957, 0.9604, 0.0972], ["O", 0.7967, 0.4286, 0.9914], ["O", 0.7615, 0.8687, 0.9608], ["O", 0.9328, 0.3283, 0.5727], ["O", 0.1704, 0.6099, 0.9176], ["Ti", 0.664, 0.6567, 0.6823], ["O", 0.9652, 0.7531, 0.824], ["Ti", 0.1347, 0.4551, 0.9398], ["N", 0.5016, 0.2158, 0.2293], ["N", 0.6479, 0.7106, 0.1097], ["O", 0.4604, 0.1055, 0.9701], ["Y", 0.3133, 0.5766, 0.7771], ["Ti", 0.2564, 0.8318, 0.5631], ["Y", 0.6689, 0.0049, 0.6216], ["O", 0.6985, 0.6359, 0.8527], ["Ti", 0.5459, 0.7703, 0.2217], ["Ti", 0.6582, 0.5403, 0.2482], ["N", 0.8546, 0.196, 0.0608], ["N", 0.9955, 0.445, 0.856], ["N", 0.0892, 0.8079, 0.5506], ["N", 0.2857, 0.7922, 0.7374], ["O", 0.4307, 0.5444, 0.931], ["Ti", 0.4615, 0.3142, 0.3613], ["O", 0.041, 0.3914, 0.072], ["O", 0.2938, 0.0294, 0.8485], ["Y", 0.7835, 0.7057, 0.4297], ["Ti", 0.4467, 0.8205, 0.7559], ["O", 0.4827, 0.9198, 0.2052], ["N", 0.0182, 0.1173, 0.5077], ["O", 0.5777, 0.2886, 0.0147], ["Ti", 0.9253, 0.1643, 0.6346], ["Ti", 0.0685, 0.6429, 0.5369], ["O", 0.8137, 0.5614, 0.2923], ["Ti", 0.4428, 0.2264, 0.0761], ["O", 0.5705, 0.0184, 0.4409], ["N", 0.7451, 0.1971, 0.6091], ["Ti", 0.9951, 0.2283, 0.3781], ["O", 0.1998, 0.3424, 0.543], ["O", 0.7423, 0.0802, 0.2409], ["O", 0.8134, 0.95, 0.4682], ["O", 0.3518, 0.2084, 0.4156], ["Y", 0.6931, 0.2745, 0.1766], ["Y", 0.3825, 0.9456, 0.0375], ["O", 0.4032, 0.6955, 0.1976], ["O", 0.9311, 0.7858, 0.3289], ["O", 0.1452, 0.5689, 0.6553], ["N", 0.4949, 0.8308, 0.9099], ["Y", 0.0303, 0.9422, 0.4093], ["Y", 0.2387, 0.1513, 0.5679], ["Y", 0.8951, 0.6019, 0.9162], ["O", 0.6361, 0.4002, 0.3277], ["Y", 0.8647, 0.0312, 0.9125], ["Ti", 0.7111, 0.2298, 0.7615], ["N", 0.1011, 0.3405, 0.3122], ["O", 0.3957, 0.4714, 0.6403], ["O", 0.6927, 0.8353, 0.2983], ["O", 0.4813, 0.9651, 0.6916], ["O", 0.8424, 0.2787, 0.3379], ["Ti", 0.1454, 0.1074, 0.8516], ["O", 0.1663, 0.8798, 0.2815], ["Ti", 0.2048, 0.4218, 0.405], ["Ti", 0.6996, 0.9799, 0.3584], ["O", 0.9375, 0.6501, 0.0858], ["Ti", 0.8977, 0.0879, 0.1739], ["N", 0.3703, 0.4539, 0.3471], ["Ti", 0.1363, 0.9702, 0.153], ["O", 0.8631, 0.0105, 0.7045], ["N", 0.2691, 0.0721, 0.1523], ["O", 0.6736, 0.5583, 0.5544], ["Y", 0.3856, 0.0409, 0.3296], ["O", 0.1905, 0.5718, 0.1678], ["O", 0.2051, 0.8682, 0.0467], ["Y", 0.4684, 0.57, 0.4885], ["O", 0.6076, 0.3673, 0.76], ["O", 0.9088, 0.6486, 0.5715], ["O", 0.3178, 0.3378, 0.076], ["N", 0.1143, 0.5669, 0.3994], ["Y", 0.0814, 0.3888, 0.6891], ["O", 0.6343, 0.0935, 0.8012], ["N", 0.4014, 0.2026, 0.7032], ["Ti", 0.6436, 0.7661, 0.9539], ["O", 0.0508, 0.9839, 0.8568], ["O", 0.0965, 0.1972, 0.9662], ["Ti", 0.4529, 0.0857, 0.8029], ["O", 0.23, 0.4013, 0.8263], ["O", 0.4984, 0.6754, 0.6892], ["N", 0.8649, 0.2265, 0.8212], ["Y", 0.3718, 0.5243, 0.1134], ["O", 0.5817, 0.4811, 0.1255], ["O", 0.5863, 0.648, 0.3455], ["Y", 0.2333, 0.6991, 0.2959], ["O", 0.3333, 0.7156, 0.4717]]}, "run_times": ["r²SCAN and HSE06 on the channel's crystal in our DFT code (8 atoms): 44 s on 16 vCPUs (Intel Xeon).", "melt, quench and vibrations of the glass with PET-MAD, 6 runs (106 atoms): 1,132 to 1,298 s each on 4 vCPUs (Intel Xeon).", "r²SCAN relaxation of the glass in our DFT code, 6 runs (106 atoms): 189 to 820 s each on 16 vCPUs (AMD EPYC, Intel Xeon).", "levels of the glass in our DFT code, once with HSE06 and twice with dielectric-dependent PBE0, 6 runs (106 atoms): 307 to 588 s each on 16 vCPUs (AMD EPYC, Intel Xeon).", "melt and quench of the insulator on the channel with PET-MAD, 10 runs (233 atoms): 724 to 2,183 s each on 16 vCPUs (AMD EPYC, Intel Xeon).", "r²SCAN relaxation of the stack in our DFT code, 10 runs (233 atoms): 303 to 699 s each on 16 vCPUs (AMD EPYC, Intel Xeon)."]}